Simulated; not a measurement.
{"title": "Dissociative adsorption, on bare α-Al₂O₃(0001): SiCl₄ dissociates at its bond to Cl", "sort": "dissociative adsorption", "process": "Steps of this sort occur in chemical vapour and atomic layer deposition. These molecules and this surface are one of many combinations that were calculated for comparison, and need not be a working process.", "equation": "SiCl₄ → SiCl₃* + Cl*", "notation": "A star marks what is bound to the surface.", "surface": "bare α-Al₂O₃(0001)", "molecules": ["SiCl₄, silicon tetrachloride"], "series": [{"series": "on several surfaces: SiCl₄ dissociates at its bond to Cl", "what_changes": "the surface", "here": "bare α-Al₂O₃(0001)"}, {"series": "on bare α-Al₂O₃(0001): MCl₄ dissociates at its bond to Cl", "what_changes": "the central atom M", "here": "Si"}, {"series": "on bare α-Al₂O₃(0001): SiL₄ dissociates at its bond to L", "what_changes": "the ligand L", "here": "Cl"}, {"series": "on bare α-Al₂O₃(0001): a precursor of Si dissociates at its bond to Cl", "what_changes": "the rest of the precursor", "here": "SiCl₄"}], "method": {"slab": "The slab was cut from the bulk crystal, with 4 Al–O₃–Al layers, of which the lowest is held. Its back is bare and relaxed. The cell has r²SCAN+rVV10's own lattice constants. For this record DFT relaxed all but the 35 held atoms of the slab's 140 (Al₅₆O₈₄), in a periodic cell of 12.58 by 12.58 Å at 120° (1.37 nm²) that is 25 Å high. Any DFT that went into making the slab beforehand, as for its lattice constants, was done in our DFT code, another plane-wave PAW code.", "dft": "Plane-wave PAW DFT in VASP 6.6.1, with a cutoff of 500 eV, the Γ point alone, Gaussian smearing of 0.01 eV and a dipole correction. Each gas is one molecule in a box, at the same cutoff. The PAW datasets are VASP's Al, Cl_h, O_GW_new and Si, whose projectors are applied in real space on slabs. Structures were converged on r²SCAN+rVV10's own forces, to 0.03 eV/Å unless a doubt says otherwise, by our optimiser, in which a learned potential only chooses the next point. Each energy is then a single point from a fresh start, with its total moment held at a whole number. Where a closed shell on a slab had orbitals that polarise easily, or a narrow gap, a start with opposed moments was tried too, and a triplet if that won, if the gap was narrow or, in r²SCAN+rVV10, if one atom had filled and empty levels close together. A molecule with a small gap was tried at other total moments. Other methods began from r²SCAN+rVV10's moments, and on a slab kept an open shell's total. The lowest state is given, and that search can miss a lower one. The values in HSE06-D3(BJ), rev-vdW-DF2 and RPBE are such single points on r²SCAN+rVV10's structures, and not those methods' own minima or saddles. RPBE has no dispersion term, so can put a state that dispersion binds, as it does a large adsorbed molecule, far too high. Short launches in RPBE start each run, seed its spins, and print the charges of r²SCAN+rVV10's orbitals, which they then hold still. Their energies and forces, of which VASP can warn, aren't used.", "search": "Paths were searched with the potential PET-MAD (PET-MAD-S 1.6, learned from r²SCAN without spin), with D3(BJ) added. From 6 choices of reacting atoms it relaxed 224 poses with the bonds half made, tried to climb from 32 of them to saddles, and drove the bonds from 20 other starts, and found 15 paths, repeats included. The choices were of these sorts: with the molecule's Si brought to an O atom bonded to three Al, and its Cl to an Al atom bonded to three O, across the bond between those; with the molecule's Si brought to an O atom bonded to three Al, and its Cl to an Al atom bonded to three O. A second learned potential made 135 further searches for saddles and relaxed 200 poses of the adsorbed gas. One of the lowest paths was then tried in DFT. Each saddle has a negative curvature in DFT, and was followed down on both sides. A lower path, or another reaction altogether, may exist. Any barrier between the gas and the path's start wasn't searched for in DFT.", "zero_point_terms": "They are harmonic, from the vibrations of 11 atoms at and around the reacting bonds, with all the others held. Each is for r²SCAN+rVV10's own states, and needn't suit a method whose value is between others. DFT's are from central differences of 0.03 Å, which soften the turning of an X–H, so that a free H₂'s or HF's reads up to about 200i cm⁻¹. "}, "known_errors": ["This sort of step missed our check against measurements. Against 2 measured activation energies of water's and methanol's sticking on Si(001), with zero-point terms added, r²SCAN+rVV10 was off by 0.45 eV on average (123% of their mean size), and too low in each. On the same structures the error was 0.27 eV (74%) in HSE06-D3(BJ), 0.33 eV (92%) in rev-vdW-DF2, 0.15 eV (40%) in RPBE. An apparent activation energy of sticking is only a rough measure of the saddle's energy from the gas. No precursor was checked. These checks, and any counts of repeated searches, are from calculations in our DFT code, another code. On our DFT code's structures for 81 cases, VASP's barriers and energies differed from that code's by a mean 0.016 eV in r²SCAN+rVV10 (1.4% of their mean size), by 0.009 eV or less in HSE06-D3(BJ) and RPBE (under 1%), and by 0.031 eV in rev-vdW-DF2 (3%). In the 38 quickest of 64 cases that were repeated whole, r²SCAN+rVV10's values differed by a median 0.013 eV (1%). But three of those searches ended with another path or site, and had values up to fourfold, or 1.5 eV, apart.", "In 97 random steps of this kind, searched with one potential, a second search with twice the tries found a path more than 0.1 eV lower, or one with no barrier, in 16, where barriers averaged 0.9 eV. Three slower ones hadn't ended, and neither search can find a mechanism that wasn't among its routes.", "In our DFT code, a finer k-mesh moved barriers and reaction energies by under 0.01 eV on average (under 1%), and by 0.17 eV at most.", "Energies are electronic ones, extrapolated to no smearing, with no zero-point, thermal or entropy terms and no spin–orbit coupling. They hold for this slab and coverage, and the slab's size wasn't varied for this case."], "reacting_bonds": {"site_and_mechanism": "with the molecule's Si brought to an O atom bonded to three Al, and its Cl to an Al atom bonded to three O, across the bond between those", "bonds_to_form": ["Si141–O125", "Cl143–Al138"], "bonds_to_break": ["Si141–Cl143"], "bonds_free_to_break_or_stay": ["O125–Al138"]}, "outcome": "One saddle was found on the path.", "values": [{"quantity": "barrier", "definition": "The energy of the saddle less that of intermediate 1.", "eV": {"r²SCAN+rVV10": 0.74, "HSE06-D3(BJ)": 0.77, "rev-vdW-DF2": 0.65, "RPBE": 1.01}, "agreement": "The slab's 3 methods with dispersion span 0.12 eV, or 16% of r²SCAN+rVV10's value.", "zero_point_term_to_add_eV": {"r²SCAN+rVV10": -0.02}}, {"quantity": "saddle's energy from the gas", "definition": "The energy of the saddle less that of the reactants apart. It's negative where the saddle lies below the gas's level.", "eV": {"r²SCAN+rVV10": 0.03, "HSE06-D3(BJ)": -0.12, "rev-vdW-DF2": 0.02, "RPBE": 1.16}, "agreement": "The slab's 3 methods with dispersion lie on both sides of zero, and span 0.15 eV.", "zero_point_term_to_add_eV": {"r²SCAN+rVV10": -0.01}}, {"quantity": "reverse barrier", "definition": "The energy of the saddle less that of the path's end.", "eV": {"r²SCAN+rVV10": 1.98, "HSE06-D3(BJ)": 1.96, "rev-vdW-DF2": 1.88, "RPBE": 2.21}, "agreement": "The slab's 3 methods with dispersion span 0.10 eV, or 5% of r²SCAN+rVV10's value.", "zero_point_term_to_add_eV": {"r²SCAN+rVV10": -0.02}}, {"quantity": "largest rise", "definition": "Each method's own largest rise from one state to a later one, between the reactants and the products, among the states that it calculated. In r²SCAN+rVV10 it's from intermediate 1 to the saddle.", "eV": {"r²SCAN+rVV10": 0.74, "HSE06-D3(BJ)": 0.77, "rev-vdW-DF2": 0.65, "RPBE": 1.16}, "agreement": "The slab's 3 methods with dispersion span 0.12 eV, or 16% of r²SCAN+rVV10's value.", "zero_point_term_to_add_eV": {"r²SCAN+rVV10": -0.02}}, {"quantity": "adsorption energy", "definition": "The energy of intermediate 1 less that of the reactants apart. It's negative where the gas binds, before it reacts. Places near the reacting sites were searched, and DFT also began from the lowest pose of a separate search over the whole face.", "eV": {"r²SCAN+rVV10": -0.71, "HSE06-D3(BJ)": -0.89, "rev-vdW-DF2": -0.63, "RPBE": 0.15}, "agreement": "The slab's 3 methods with dispersion agree on the sign, and span 0.26 eV, or 37% of r²SCAN+rVV10's value. RPBE, without dispersion, has the opposite sign to r²SCAN+rVV10.", "zero_point_term_to_add_eV": {"r²SCAN+rVV10": 0.02}}, {"quantity": "reaction energy", "definition": "The energy of the path's end less that of the reactants apart. It's negative where the step releases energy. The product is the minimum in which this path ends, and may not be the lowest.", "eV": {"r²SCAN+rVV10": -1.95, "HSE06-D3(BJ)": -2.08, "rev-vdW-DF2": -1.85, "RPBE": -1.05}, "agreement": "The slab's 3 methods with dispersion agree on the sign, and span 0.23 eV, or 12% of r²SCAN+rVV10's value. RPBE, without dispersion, has the same sign as r²SCAN+rVV10.", "zero_point_term_to_add_eV": {"r²SCAN+rVV10": 0.01}}, {"quantity": "reaction energy to the lowest product found", "definition": "The same equation's energy, to the lowest product of a separate search over sites and conformers, which a learned potential proposed and DFT relaxed. No path to that product was calculated. This case's series take this value. Its route or site, before it relaxed: with the molecule's Si brought to an O atom bonded to three Al, and its Cl to an Al atom bonded to three O. In it O125 is bonded to Si141, Al138 and Al111; Al134 is bonded to O121, O113, O132 and Cl143; Si141 is bonded to O125, Cl145, Cl142 and Cl144; Cl143 is bonded to Al134. The surface has also rebuilt (O82–Al138, O89–Al138 and O97–Al138 formed), which the value includes. It's the lower of the two in r²SCAN+rVV10, but in RPBE the product of the plain reaction energy lies lower.", "eV": {"r²SCAN+rVV10": -2.22, "HSE06-D3(BJ)": -2.45, "rev-vdW-DF2": -2.01, "RPBE": -0.8}, "agreement": "The slab's 3 methods with dispersion agree on the sign, and span 0.44 eV, or 20% of r²SCAN+rVV10's value. RPBE, without dispersion, has the same sign as r²SCAN+rVV10."}], "rate_constants": {"about": "log₁₀ of rates in s⁻¹ over one saddle at one site, by harmonic transition-state theory. Each takes its method's energies, and r²SCAN+rVV10's quantum vibrations of the atoms that the zero-point terms cover, with those under 50 cm⁻¹ raised to that. The spread is that of the methods with dispersion. It isn't the whole error, since tunnelling, other paths, anharmonic motion and the other atoms' entropy are left out. None is given where a barrier is too low for the theory, or from a molecule that the method binds by under 3kT. They haven't been checked against measurements, and aren't rates of growth or etching.", "tables": [{"of": "From the gas over the saddle. It's for a free site and an ideal gas at 1 Torr, and holds while adsorbed molecules mostly desorb again. None is given where they would mostly fill the site.", "rates": [{"celsius": 100, "log10_per_second": {"r²SCAN+rVV10": -0.1, "HSE06-D3(BJ)": 1.9, "rev-vdW-DF2": 0.0, "RPBE": -15.3}, "spread_in_decades": 2.0}, {"celsius": 200, "log10_per_second": {"r²SCAN+rVV10": 0.1, "HSE06-D3(BJ)": 1.8, "rev-vdW-DF2": 0.2, "RPBE": -11.8}, "spread_in_decades": 1.7}, {"celsius": 300, "log10_per_second": {"r²SCAN+rVV10": 0.3, "HSE06-D3(BJ)": 1.7, "rev-vdW-DF2": 0.4, "RPBE": -9.5}, "spread_in_decades": 1.4}, {"celsius": 400, "log10_per_second": {"r²SCAN+rVV10": 0.5, "HSE06-D3(BJ)": 1.6, "rev-vdW-DF2": 0.6, "RPBE": -7.9}, "spread_in_decades": 1.1}]}, {"of": "From intermediate 1 over the saddle. The molecule can desorb instead, so this doesn't rank gases by how readily they react.", "rates": [{"celsius": 100, "log10_per_second": {"r²SCAN+rVV10": 2.4, "HSE06-D3(BJ)": 2.0, "rev-vdW-DF2": 3.6, "RPBE": null}, "spread_in_decades": 1.6}, {"celsius": 200, "log10_per_second": {"r²SCAN+rVV10": 4.5, "HSE06-D3(BJ)": 4.1, "rev-vdW-DF2": 5.4, "RPBE": null}, "spread_in_decades": 1.3}, {"celsius": 300, "log10_per_second": {"r²SCAN+rVV10": 5.8, "HSE06-D3(BJ)": 5.5, "rev-vdW-DF2": 6.6, "RPBE": null}, "spread_in_decades": 1.1}, {"celsius": 400, "log10_per_second": {"r²SCAN+rVV10": 6.8, "HSE06-D3(BJ)": 6.5, "rev-vdW-DF2": 7.4, "RPBE": null}, "spread_in_decades": 0.9}]}, {"of": "Backwards from the path's end over the saddle.", "rates": [{"celsius": 100, "log10_per_second": {"r²SCAN+rVV10": -14.1, "HSE06-D3(BJ)": -13.8, "rev-vdW-DF2": -12.7, "RPBE": -17.2}, "spread_in_decades": 1.4}, {"celsius": 200, "log10_per_second": {"r²SCAN+rVV10": -8.5, "HSE06-D3(BJ)": -8.3, "rev-vdW-DF2": -7.4, "RPBE": -10.9}, "spread_in_decades": 1.1}, {"celsius": 300, "log10_per_second": {"r²SCAN+rVV10": -4.8, "HSE06-D3(BJ)": -4.6, "rev-vdW-DF2": -3.9, "RPBE": -6.8}, "spread_in_decades": 0.9}, {"celsius": 400, "log10_per_second": {"r²SCAN+rVV10": -2.3, "HSE06-D3(BJ)": -2.1, "rev-vdW-DF2": -1.5, "RPBE": -4.0}, "spread_in_decades": 0.8}]}]}, "notes": ["Where two minima follow each other on the path, the saddle between them wasn't located. They can differ in conformation or in bonding.", "HSE06-D3(BJ)'s exact exchange is on VASP's coarser grid (PRECFOCK = Fast). "], "states": {"about": "All of these are r²SCAN+rVV10's, unless a key names another method. An atom's number is its place in the cell, and a bonded neighbour is any atom within about 1.3 times the sum of the covalent radii, which at a saddle can be a mere contact. Energies count from the surface before the step, with any arriving gas far away. An imaginary wavenumber is from DFT's curvature along a direction that the optimiser's model gave, so its size is roughly a lower limit. A slab's gap and edges are those of the whole thin slab at its k-points, surface states and underside included, so they aren't the material's own. Where a molecule has no bound empty level, its LUMO is a state of its box. The dipole is the whole cell's, and is positive where its positive end is on top. Bader's charges are from VASP's smooth valence density, in basins that critic2 found, and in tests lay up to 0.23 e from those of our DFT code (about 6% of Si's, and 10% of H's). ", "in_order": [{"state": "the surface before the step", "is": "a minimum", "lengths_Å": {"O125–Al138": 1.69}, "bonded_neighbours_Å": {"O125": "Al138 1.69, Al111 1.80, Al104 1.89", "Al138": "O117 1.69, O129 1.69, O125 1.69, Al75 3.17"}, "bader_charges_e": {"O125": -1.64, "Al138": 2.45}, "gap_eV": {"r²SCAN+rVV10": 5.36, "HSE06-D3(BJ)": 6.16}, "band_edges_from_the_vacuum_eV": {"r²SCAN+rVV10": {"highest_filled": -6.7, "lowest_empty": -1.34}, "HSE06-D3(BJ)": {"highest_filled": -7.44, "lowest_empty": -1.28}}, "dipole_e_Å": -0.02}, {"state": "the arriving gas", "is": "a molecule of SiCl₄", "lengths_Å": {"Si141–Cl143": 2.02}, "bonded_neighbours_Å": {"Si141": "Cl143 2.02, Cl145 2.02, Cl144 2.02, Cl142 2.02", "Cl143": "Si141 2.02"}, "bader_charges_e": {"Si141": 2.91, "Cl143": -0.73}, "homo_lumo_gap_eV": {"r²SCAN+rVV10": 7.12, "HSE06-D3(BJ)": 7.92}}, {"state": "the path's start", "is": "a minimum", "energy_eV": -0.65, "lengths_Å": {"Si141–O125": 3.84, "Cl143–Al138": 2.95, "Si141–Cl143": 2.03, "O125–Al138": 1.69}, "other_bonds_since_the_reactants": "Al139–Cl142 formed"}, {"state": "intermediate 1", "is": "a minimum", "energy_eV": -0.71, "lengths_Å": {"Si141–O125": 3.65, "Cl143–Al138": 2.48, "Si141–Cl143": 2.08, "O125–Al138": 1.7}, "bonded_neighbours_Å": {"O125": "Al138 1.70, Al111 1.79, Al104 1.89", "Al138": "O129 1.70, O117 1.70, O125 1.70, Cl143 2.48", "Si141": "Cl142 2.00, Cl145 2.00, Cl144 2.02, Cl143 2.08", "Cl143": "Si141 2.08, Al138 2.48"}, "bader_charges_e": {"O125": -1.65, "Al138": 2.46, "Si141": 2.9, "Cl143": -0.75, "sum over the atoms from the gas": 0.01}, "gap_eV": {"r²SCAN+rVV10": 4.47, "HSE06-D3(BJ)": 5.45}, "dipole_e_Å": 0.28}, {"state": "the saddle", "is": "a saddle", "energy_eV": 0.03, "lengths_Å": {"Si141–O125": 2.47, "Cl143–Al138": 2.32, "Si141–Cl143": 2.12, "O125–Al138": 1.75}, "angles_deg": {"Cl143–Si141–O125": 77, "Al138–O125–Si141": 98, "Si141–Cl143–Al138": 93, "O125–Al138–Cl143": 88}, "imaginary_wavenumber_per_cm": 215, "bonded_neighbours_Å": {"O125": "Al138 1.75, Al111 1.87, Al104 2.32", "Al138": "O129 1.70, O117 1.70, O125 1.75, Cl143 2.32", "Si141": "Cl145 2.01, Cl144 2.09, Cl142 2.11, Cl143 2.12", "Cl143": "Si141 2.12, Al138 2.32"}, "bader_charges_e": {"O125": -1.57, "Al138": 2.46, "Si141": 2.81, "Cl143": -0.74, "sum over the atoms from the gas": -0.09}, "gap_eV": {"r²SCAN+rVV10": 3.06, "HSE06-D3(BJ)": 4.1}, "dipole_e_Å": 0.01, "other_bonds_since_the_reactants": "Al139–Cl142 formed, and Al104–O125 parted"}, {"state": "the path's end", "is": "a minimum", "energy_eV": -1.95, "lengths_Å": {"Si141–O125": 1.59, "Cl143–Al138": 2.14, "Si141–Cl143": 3.3, "O125–Al138": 1.85}, "bonded_neighbours_Å": {"O125": "Si141 1.59, Al138 1.85", "Al138": "O129 1.73, O117 1.73, O125 1.85, Cl143 2.14", "Si141": "O125 1.59, Cl145 2.02, Cl144 2.02, Cl142 2.17", "Cl143": "Al138 2.14"}, "bader_charges_e": {"O125": -1.61, "Al138": 2.47, "Si141": 2.98, "Cl143": -0.82, "sum over the atoms from the gas": -0.07}, "gap_eV": {"r²SCAN+rVV10": 4.91, "HSE06-D3(BJ)": 5.81}, "dipole_e_Å": -0.42, "other_bonds_since_the_reactants": "Al139–Cl142 formed, and Al75–Al138, Al104–O125 and Al111–O125 parted"}]}, "structures": {"about": "Positions in Å of the reacting groups and the atoms that hold them, with the vacuum along +z. The slab is periodic in its plane, so two bonded atoms may be printed a cell apart. The minima and saddles are r²SCAN+rVV10's.", "the path's start": "Al104 10.77 2.08 11.46; Al111 8.09 1.56 11.73; O117 11.45 -1.10 12.63; O125 9.60 1.15 12.61; O129 8.59 -1.58 12.61; Al138 9.87 -0.50 12.81; Al139 8.98 4.13 12.87; Si141 8.16 1.72 16.12; Cl142 9.34 3.25 15.46; Cl143 8.88 -0.09 15.55; Cl144 8.23 1.79 18.14; Cl145 6.25 1.98 15.53", "the saddle": "Al104 10.81 2.12 11.39; Al111 8.08 1.55 11.79; O117 11.41 -1.10 12.56; O125 9.46 1.15 12.99; O129 8.58 -1.58 12.61; Al138 9.87 -0.54 13.01; Al139 8.99 4.13 12.93; Si141 9.15 1.45 15.43; Cl142 9.46 3.52 15.17; Cl143 10.30 -0.33 15.28; Cl144 9.60 1.61 17.46; Cl145 7.19 1.04 15.43", "the path's end": "Al104 10.88 2.15 11.25; Al111 7.98 1.56 11.67; O117 11.36 -1.10 12.57; O125 9.53 0.87 13.71; O129 8.60 -1.58 12.60; Al138 9.92 -0.93 13.50; Al139 8.99 4.12 12.98; Si141 9.58 1.53 15.16; Cl142 9.15 3.66 15.23; Cl143 10.13 -1.70 15.48; Cl144 11.42 1.55 16.01; Cl145 8.14 0.92 16.44"}, "run_times": ["search for the step's paths with the learned potential PET-MAD and D3(BJ) (145 atoms): 2,357 s on 16 vCPUs (Intel Xeon).", "first guesses at the step's saddles with the learned potential PET-MAD and D3(BJ) (145 atoms): 552 s on 16 vCPUs (AMD EPYC).", "searches for saddles and their ends with a learned potential, and not DFT, 3 runs (145 atoms): 21 to 156 s each on one shared H100.", "turning groups about their bonds, with no energies: 3 s on 4 vCPUs (AMD EPYC).", "relaxations with a learned potential, and not DFT, 2 runs (145 atoms): 13 to 48 s each on one shared H100.", "checks of the proposed structures with the learned potential PET-MAD and D3(BJ), 2 runs (145 atoms): 22 to 133 s each on 8 vCPUs (AMD EPYC, Intel Xeon).", "r²SCAN+rVV10 relaxation in VASP, with the learned potential PET-MAD choosing the steps, 9 runs (140 to 145 atoms): 409 to 14,711 s each on 32 vCPUs (AMD EPYC, Intel Xeon).", "r²SCAN+rVV10 single point in VASP, after a rough start in RPBE, 13 runs (140 to 145 atoms): 270 to 564 s each on 32 vCPUs (AMD EPYC, Intel Xeon).", "r²SCAN+rVV10 relaxation of a molecule in VASP, with the learned potential PET-MAD choosing the steps (5 atoms): 163 s on 8 vCPUs (AMD EPYC).", "r²SCAN+rVV10 single point of a molecule in VASP, after a rough start in RPBE (5 atoms): 91 s on 8 vCPUs (AMD EPYC).", "r²SCAN+rVV10 search for saddles and their ends in VASP, with the learned potential PET-MAD choosing the steps (145 atoms): 5,917 s on 32 vCPUs (Intel Xeon).", "search for the lowest product with the learned potential PET-MAD and D3(BJ) (145 atoms): 643 s on 16 vCPUs (AMD EPYC).", "rev-vdW-DF2 single point in VASP, after a rough start in RPBE, 5 runs (140 to 145 atoms): 221 to 395 s each on 16 vCPUs (AMD EPYC, Intel Xeon).", "RPBE single point in VASP, after a rough start in RPBE, 5 runs (140 to 145 atoms): 214 to 318 s each on 16 vCPUs (AMD EPYC, Intel Xeon).", "HSE06-D3(BJ) single point in VASP, after a rough start in RPBE, 5 runs (140 to 145 atoms): 595 to 817 s each on 32 vCPUs (AMD EPYC, Intel Xeon).", "rev-vdW-DF2 single point of a molecule in VASP, after a rough start in RPBE (5 atoms): 49 s on 8 vCPUs (AMD EPYC).", "RPBE single point of a molecule in VASP, after a rough start in RPBE (5 atoms): 23 s on 8 vCPUs (Intel Xeon).", "HSE06-D3(BJ) single point of a molecule in VASP, after a rough start in RPBE (5 atoms): 42 s on 8 vCPUs (AMD EPYC).", "r²SCAN+rVV10 force constants by finite differences in VASP, 4 runs (140 to 145 atoms): 3,448 to 6,691 s each on 32 vCPUs (AMD EPYC, Intel Xeon).", "r²SCAN+rVV10 force constants by finite differences in VASP (5 atoms): 1,068 s on 8 vCPUs (Intel Xeon)."]}